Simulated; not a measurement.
{"formula": "C13H11Br2NO", "space_group": "P-1", "property": "refractive index and optical absorption", "method": {"name": "r²SCAN+rVV10 by independent particles, moved to HSE06's gap, without excitons, local fields, phonons or spin–orbit coupling", "program": "dft", "known_error": "In our tests on three crystals of molecules or rare-gas atoms the refractive index was 6 to 9% too high, partly because their relaxed cells are denser than the measured ones."}, "notes": ["Local fields, which are strong in a molecule or a molecular ion, would lower the index most along its bonds, and can halve the birefringence, though they hardly changed a carbonate's.", "The onsets rest on HSE06's gap, which is too narrow in such crystals, and leave out excitons, which lower a real edge and so take back much of that error, or reverse it. In our two tests, that gap lay 0.3 and 0.4 eV above the measured edge of absorption.", "Coordinates of k are in the reciprocal axes of the conventional cell."], "caution": "The crystal's structure or ground state is in some doubt; see the notes after the results.", "values": {"refractive_index_at_long_wavelengths": 2.0, "electronic_permittivity": 3.99, "refractive_index_at_589_nm": 2.17, "refractive_index_at_589_nm_by_polarisation": {"at 10° from a": 1.65, "at 26° from b": 2.11, "nearly perpendicular to the ab plane": 2.63}, "birefringence_at_long_wavelengths": 0.754, "birefringence_at_589_nm": 0.985, "abbe_number": null, "onset_of_direct_absorption_at_1_per_μm_eV": 2.65, "onset_above_band_gap_eV": 0.13, "onset_of_direct_absorption_at_10_per_μm_eV": 2.79, "direct_absorption_at_589_nm_per_μm": 0, "efficiency_of_an_ideal_solar_cell_0.5_μm_thick_by_direct_absorption_percent": 9.4}, "structure": {"cell": {"a": 7.06, "b": 9.553, "c": 10.225, "alpha": 68.73, "beta": 85.63, "gamma": 68.76}, "sites": [["C", "2i", 0.0887, 0.1386, 0.1963], ["C", "2i", 0.1241, 0.017, 0.3239], ["C", "2i", 0.1316, 0.2234, 0.9454], ["C", "2i", 0.1585, 0.1015, 0.0747], ["C", "2i", 0.1668, 0.32, 0.7013], ["C", "2i", 0.2263, 0.8551, 0.3344], ["C", "2i", 0.2233, 0.2941, 0.5802], ["C", "2i", 0.2594, 0.9369, 0.0857], ["C", "2i", 0.292, 0.8126, 0.22], ["C", "2i", 0.2887, 0.0325, 0.8327], ["C", "2i", 0.3127, 0.1352, 0.5809], ["C", "2i", 0.3205, 0.9074, 0.9621], ["C", "2i", 0.3452, 0.0078, 0.7045], ["H", "2i", 0.0084, 0.2629, 0.1867], ["H", "2i", 0.0563, 0.3493, 0.9305], ["H", "2i", 0.0754, 0.0443, 0.4174], ["H", "2i", 0.0979, 0.4368, 0.7105], ["H", "2i", 0.2019, 0.3955, 0.4826], ["H", "2i", 0.2865, 0.4747, 0.961], ["H", "2i", 0.3664, 0.688, 0.2293], ["H", "2i", 0.3546, 0.1185, 0.4819], ["H", "2i", 0.3957, 0.7852, 0.9642], ["H", "2i", 0.4079, 0.5317, 0.8358], ["H", "2i", 0.4168, 0.8837, 0.7111], ["O", "2i", 0.2914, 0.4968, 0.86], ["N", "2i", 0.1956, 0.1916, 0.8276], ["Br", "2i", 0.2738, 0.6966, 0.5173], ["Br", "2i", 0.2964, 0.4174, 0.2017]], "relaxed_in": "r²SCAN+rVV10", "starting_structure": "a measured one from the Crystallography Open Database"}, "ground_state": {"method": "r²SCAN+rVV10", "program": "dft", "energy_above_hull_meV_per_atom": 209, "magnetic_order": "none"}, "notes_on_the_results": {"notes": ["Every transition is moved up by 0.62 eV, which makes the least direct gap 2.59 eV, as in HSE06. The band gap in HSE06 is 2.52 eV, and without phonons nothing is absorbed between the two.", "The transition across r²SCAN+rVV10's least direct gap, at the zone-boundary point k = (0.5, 0.5, 0.5), is forbidden or nearly so: its Kane energy 2|p|²/m is under 0.01 eV. The first transition at that point whose mean Kane energy is 1 eV or more lies 0.97 eV higher.", "Some polarisation reaches 1 per μm at 2.62 eV, and at 3.00 eV all of them do, a spread of 0.38 eV. The first polarisation lies at 7° from b and the last at 15° from a, 68° apart.", "Up to 10 eV, the mean ε₂, smoothed by 0.1 eV, has 6 peaks, of which the lowest in energy and the most prominent are 1.8 at 3.1 eV, 6.8 at 3.7 eV, 1.9 at 7.9 eV and 2.6 at 8.8 eV.", "The mean index rises by 0.2418 from 656 to 486 nm, for an Abbe number of 4.8, which doesn't count, since the crystal absorbs at or near those wavelengths.", "Sunlight (AM1.5G) offers 6.0 mA/cm² above the band gap of 2.52 eV, of which a film 500 nm thick on a mirror, with no reflection at its front, absorbs 4.6 by direct transitions. With only the radiative loss of a perfect absorber with that gap, a film's efficiency would be 9.4%.", "The remaining notes are on the crystal's structure and ground state.", "Its volume ends 6% smaller than in the measured structure from which it began. The calculation leaves out thermal and zero-point expansion.", "In our tests on crystals of molecules, so narrow a gap in r²SCAN+rVV10 was typically 25 to 40% narrower than HSE06's, which may itself be too narrow."]}, "run_times": {"this_property": ["HSE06 single point with band energies (56 atoms, 18 k-points, bands at 6 k-points): 29 s on 32 vCPUs (Intel Xeon).", "r²SCAN+rVV10 single point with independent-particle optics (56 atoms, 36 k-points, 229 bands, k·p interpolation between the k-points): 38 s on 16 vCPUs (AMD EPYC).", "r²SCAN+rVV10 single point with independent-particle optics (56 atoms, 36 k-points, 1 k-point for the optics, 74 empty bands): 24 s on 16 vCPUs (AMD EPYC).", "Together these used 32 vCPU-minutes."]}}